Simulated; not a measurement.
{"formula": "Ni3AuAs8", "space_group": "R-3", "property": "optical response and colour of a metal", "method": {"name": "r²SCAN", "program": "dft", "known_error": "In our tests on 21 metals, its reflectance near 633 nm missed the measured one by 4 percentage points in the median, but by 19 to 28 in copper, TiN and AuAl₂, and in an earlier test by 38 in VN."}, "notes": ["The spectrum is that of independent particles, without local fields or spin–orbit coupling. The free electrons' damping isn't calculated, but taken as 0.1 eV. The transitions between bands are smeared by 0.1 eV, and their lifetimes, which would smooth peaks and dips, are left out.", "A reflectance is a flat surface's at normal incidence, and the colour is that of its mirror reflection in daylight. They and ε are means over polarisations. The film is free-standing and has that mean ε, and the sunlight is AM1.5G. The sphere is far smaller than the wavelength, and a value for a range is a mean over photon energy.", "The lowest plasmon is taken as the first energy at which ε₁ rises through zero with an ε₂ under 2, or under 5 if that zero is sharp. The strongest peak of energy loss can lie far higher. Over 8 eV ε₁ often grazes zero, so the plasmon can be many eV wide, and another zero could have counted. Its energy hasn't been tested against measurement."], "structure": {"cell": {"a": 8.307, "c": 10.123}, "sites": [["Ni", "9d", 0.5, 0, 0.5], ["Au", "3b", 0, 0, 0.5], ["As", "6c", 0, 0, 0.1218], ["As", "18f", 0.005, 0.2663, 0.367]], "relaxed_in": "r²SCAN", "starting_structure": "a calculated one, made by putting other elements into a structure from the Materials Project or the Crystallography Open Database and relaxing it with the learned potential PET-OMat"}, "values": {"unscreened_plasma_energy_of_free_electrons_eV": 3.25, "polarisation_of_plasmon_and_onset": "none, as they are those of the mean ε", "lowest_plasmon_eV": 19.93, "interband_onset_eV": null, "reflectance_percent": {"450 nm": 63, "550 nm": 61, "633 nm": 59, "650 nm": 59}, "permittivity_at_633_nm": {"ε1": 14, "ε2": 37}, "interband_ε2": {"0.5 eV": 19, "0.75 eV": 26, "1 eV": 22, "1.25 eV": 31, "1.5 eV": 36, "2 eV": 37, "3 eV": 25, "5 eV": 7.6}, "colour_CIELAB": {"L*": 82, "a*": 0, "b*": -2, "C*": 2}, "sunlight_absorbed_by_an_opaque_piece_percent": 41, "daylight_through_a_10_nm_film_percent": 11, "width_of_hyperbolic_range_eV": 0.0, "absorption_of_a_small_sphere_in_water_um2_per_um3": {"400 to 700 nm": 7.8, "700 to 1350 nm": 2.7}, "mean_interband_ε2_from_800_to_2500_nm": 27}, "ground_state": {"method": "r²SCAN", "program": "dft", "energy_above_hull_meV_per_atom": 20, "magnetic_order": "none"}, "notes_on_the_results": {"notes": ["The mean ε₁ first rises through zero at 0.48 eV, but with an ε₂ of 27 that is too damped to count as a plasmon. The lowest zero that is sharp, or has little loss, is the plasmon at 19.93 eV.", "Up to 8 eV, the mean ε₂ of the transitions between bands has a local peak of 37 at 2.1 eV. It is already over 1 at 0.3 eV, the lowest energy that is looked at, so no onset is given. A clear window, in which it stays under 1 just above the plasmon, is looked for only where the plasmon lies under 5 eV.", "The absorption of a small sphere of it in water has no strong, clear peak between 0.5 and 5 eV, but rises to 69 μm² per μm³ by 5 eV. The sphere's plasmon needs ε₁ near −3.5 and a small ε₂.", "From 2.44 eV to 2.60 eV, ε₁ is negative for one polarisation and positive for another. But to count as hyperbolic it has to be larger in size than ε₂ in both, and no such range is 0.05 eV wide. Within that stretch it comes nearest at 2.52 eV, where ε is 2.0 + 34i across c and −1.7 + 32i along c."]}, "run_times": {"this_property": ["r²SCAN single point with independent-particle optics (12 atoms, 324 k-points, 162-point k-mesh for the optics, 176 bands, k·p interpolation between the k-points): 2.1 min on 4 vCPUs (AMD EPYC)."]}}